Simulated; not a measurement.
{"formula": "Ca2MgSb2", "space_group": "Cmc2_1", "property": "Seebeck coefficient against doping and temperature", "of": {"carriers": "holes"}, "method": {"name": "Boltzmann equation at a constant relaxation time, on r²SCAN's bands with spin–orbit coupling and without rVV10", "program": "The DFT code and BoltzTraP2 26.3.1", "known_error": "In our tests on 18 doped crystals with gaps under 1 eV in r²SCAN, it missed 76 measured coefficients by 24 μV/K in the median, and nine in ten by under 100. Our checks add no k-points between the lines that a note describes, so a value can occasionally be off by several times what they show, above all where many bands cross near an edge, as in a supercell."}, "notes": ["Each mass is that of one parabolic band with as many holes and the same conductivity or Seebeck coefficient. Those are of the holes alone, and count the undoped crystal's own among them.", "The values without an axis are for grains of all orientations side by side.", "While one sign of carrier conducts, the coefficient depends on how the relaxation time changes with energy, and not on its length. The second set of values has scattering in proportion to the density of states, which in doped crystals missed measurements by more, nearly always falling short, and sometimes had the wrong sign.", "Doping only moves the Fermi level in the static crystal's bands, which is crude at 10²¹ per cm³. Phonon drag and polarons are left out, and whether the crystal can be so doped or so heated isn't calculated.", "The remaining notes are on the crystal's structure and ground state.", "Without spin–orbit coupling, a narrow gap in r²SCAN+rVV10 of a compound of Sb, Te, Hg or Tl can be too wide as well as too narrow.", "With spin–orbit coupling a gap in r²SCAN+rVV10 is usually too narrow, so it needn't be nearer the real one than the gap without."], "caution": "Some of these results are doubtful; see the notes after them.", "structure": {"cell": {"a": 4.631, "b": 17.309, "c": 7.39}, "sites": [["Ca", "4a", 0, 0.0254, 0], ["Ca", "4a", 0, 0.1987, 0.3209], ["Mg", "4a", 0, 0.4013, 0.1663], ["Sb", "4a", 0, 0.177, 0.767], ["Sb", "4a", 0, 0.4349, 0.7834]], "relaxed_in": "r²SCAN+rVV10", "starting_structure": "a calculated one from the Open Quantum Materials Database"}, "values": {"net_doping_per_cm3": [1e+18, 1e+19, 1e+20, 1e+21], "seebeck_coefficient_microvolt_per_K": {"300 K": [368, 182, 63, 24], "600 K": [471, 280, 128, 47], "900 K": [288, 347, 181, 70]}, "seebeck_coefficient_with_scattering_by_density_of_states_microvolt_per_K": {"300 K": [315, 130, 15, 3], "600 K": [400, 208, 51, 4], "900 K": [229, 260, 91, 9]}, "seebeck_coefficient_by_axis_microvolt_per_K": {"a": {"300 K": [388, 202, 81, 27], "600 K": [498, 311, 153, 54], "900 K": [-5, 370, 207, 79]}, "b": {"300 K": [370, 182, 68, 18], "600 K": [477, 285, 136, 41], "900 K": [404, 357, 188, 66]}, "c": {"300 K": [362, 176, 52, 25], "600 K": [459, 266, 111, 47], "900 K": [440, 332, 163, 65]}}, "conductivity_over_relaxation_time_1e18_per_ohm_m_s": {"300 K": [0.076, 0.73, 5.3, 32], "600 K": [0.063, 0.61, 5.0, 31], "900 K": [0.079, 0.52, 4.5, 29]}, "conductivity_over_relaxation_time_by_axis_1e18_per_ohm_m_s": {"a": {"300 K": [0.035, 0.35, 3.5, 29], "600 K": [0.035, 0.35, 3.5, 28], "900 K": [0.077, 0.35, 3.4, 27]}, "b": {"300 K": [0.057, 0.55, 4.1, 27], "600 K": [0.048, 0.47, 4.0, 26], "900 K": [0.056, 0.41, 3.7, 24]}, "c": {"300 K": [0.14, 1.3, 8.4, 39], "600 K": [0.1, 1.0, 7.5, 37], "900 K": [0.1, 0.8, 6.5, 36]}}, "undoped_seebeck_coefficient_microvolt_per_K": {"300 K": null, "600 K": -114, "900 K": -111}, "undoped_seebeck_coefficient_with_scattering_by_density_of_states_microvolt_per_K": {"300 K": null, "600 K": null, "900 K": -112}, "undoped_seebeck_coefficient_by_axis_microvolt_per_K": {"a": {"300 K": -969, "600 K": -538, "900 K": -389}, "b": {"300 K": null, "600 K": null, "900 K": 104}, "c": {"300 K": 802, "600 K": 400, "900 K": 260}}, "undoped_conductivity_over_relaxation_time_1e18_per_ohm_m_s": {"300 K": 1.6e-06, "600 K": 0.0038, "900 K": 0.065}, "undoped_conductivity_over_relaxation_time_by_axis_1e18_per_ohm_m_s": {"a": {"300 K": 2.3e-06, "600 K": 0.0057, "900 K": 0.1}, "b": {"300 K": 8.8e-07, "600 K": 0.002, "900 K": 0.036}, "c": {"300 K": 1.7e-06, "600 K": 0.0036, "900 K": 0.056}}, "undoped_carriers_of_each_sign_per_cm3": {"300 K": 10000000000000.0, "600 K": 2.6e+16, "900 K": 5e+17}, "fermi_level_below_the_valence_band_top_eV": {"300 K": [-0.05, 0.03, 0.17, 0.48], "600 K": [-0.16, -0.03, 0.14, 0.47], "900 K": [-0.28, -0.11, 0.1, 0.45]}, "conductivity_mass_in_electron_masses": {"300 K": [0.37, 0.39, 0.53, 0.89], "600 K": [0.45, 0.46, 0.56, 0.92], "900 K": [0.54, 0.55, 0.62, 0.97]}, "seebeck_mass_in_electron_masses": {"300 K": [0.38, 0.38, 0.46, 0.8], "600 K": [0.42, 0.43, 0.53, 0.8], "900 K": [0.5, 0.51, 0.58, 0.8]}, "highest_power_factor_over_relaxation_time_1e10_W_per_m_K2_s": {"300 K": 2.8, "600 K": 9.3, "900 K": 17}, "doping_at_that_power_factor_per_cm3": {"300 K": 3e+20, "600 K": 3e+20, "900 K": 4e+20}, "seebeck_coefficient_at_that_power_factor_microvolt_per_K": {"300 K": 45, "600 K": 84, "900 K": 115}, "with_a_coefficient_of_at_least_100_microvolt_per_K": {"highest_power_factor_over_relaxation_time_1e10_W_per_m_K2_s": {"300 K": 2.5, "600 K": 9.0}, "doping_at_that_power_factor_per_cm3": {"300 K": 2e+19, "600 K": 2e+20}, "seebeck_coefficient_at_that_power_factor_microvolt_per_K": {"300 K": 144, "600 K": 100}}, "gap_of_these_bands_eV": 0.7}, "ground_state": {"method": "r²SCAN+rVV10", "program": "dft", "energy_above_hull_meV_per_atom": 0, "magnetic_order": "none"}, "notes_on_the_results": {"notes": ["The undoped crystal's own electrons and holes change the coefficient by 10 μV/K or more up to 10¹⁸ per cm³ at 900 K, and the second set's often at heavier doping and lower temperature too. Those values hang on the gap, and on giving electrons and holes the same relaxation time. r²SCAN usually makes a gap too narrow. HSE06 gives these bands a gap of 0.85 eV.", "The bands have a gap of 0.70 eV, against a gap of 0.83 eV without spin–orbit coupling.", "Within 0.3 eV of their top, the valence bands have maxima at Γ (one valley) and at Γ (one valley, 0.20 eV lower).", "The sums count the calculated bands' states within 1.2 eV of the band edges, with BoltzTraP2's limit on the Fermi function's argument (fd._FD_XMAX) set to 60. For the second set, our script finds the mean squared velocity at each energy in bins of 0.005 meV, on up to eight randomly shifted k-meshes.", "BoltzTraP2 interpolated the bands from 430 k-points that symmetry leaves distinct, and misses further points near the edges by about 1 meV. The crystal's lattice planes lie up to 8.7 Å apart, so each k-point near a band edge was put on a line of 16 across the zone, at right angles to those planes. As a check, the sums were repeated with lines of half as many, and with a Fourier series that is smoother from one line to the next, each time with other random shifts. That changes the given tables of Seebeck coefficients and conductivities by 5% or less, with a coefficient's size taken as at least 86 μV/K and at most 500. Any that it changes by over 5%, or doesn't give, is null, as is an axis's coefficient wherever its conductivity is. So is any mass or power factor that rests on one, or itself changes by over 10%, or whose best doping isn't settled.", "The undoped values hang on the gap, and the coefficient above all on the assumption that electrons and holes have the same relaxation time. At 300 and 600 K they hold only for a perfect crystal, since a real one's defects can outnumber so few carriers.", "The highest power factor is sought among the dopings of 10¹⁷ to 10²¹ per cm³ that give the coefficient the carriers' own sign, and leave the Fermi level within 0.5 eV of the gap. At 300 and 600 K its coefficient is under 100 μV/K in size, so the carriers' own conduction of heat would leave a poor thermoelectric."]}, "run_times": {"this_property": ["r²SCAN single point, 2 runs (10 atoms): 26 s (36 k-points) and 43 s (160 k-points) on 4 vCPUs (AMD EPYC).", "r²SCAN single point with band energies (10 atoms, 120 k-points, bands at 83 k-points): 11 s on 16 vCPUs (AMD EPYC).", "r²SCAN single point with band energies (10 atoms, 120 k-points, bands at 16 k-points): 37 s on 4 vCPUs (AMD EPYC).", "r²SCAN+SOC single point with band energies, 4 runs (10 atoms, 60 k-points): from 22 s (bands at 26 k-points) to 56 s (bands at 77 k-points) on 16 vCPUs (AMD EPYC), summing to 2.7 min.", "r²SCAN+SOC single point with band energies, 2 runs (10 atoms, 60 k-points): 4.1 min (bands at 131 k-points) and 4.7 min (bands at 130 k-points) on 16 vCPUs (Intel Xeon).", "BoltzTraP2, band interpolation and Boltzmann transport, 3 runs (10 atoms, 14 bands): from 23 s (430 irreducible k-points) to 27 s (348 irreducible k-points) on 4 vCPUs (AMD EPYC), summing to 75 s.", "BoltzTraP2, band interpolation and search for valleys (10 atoms, 14 bands, 175 irreducible k-points): 7 s on 4 vCPUs (AMD EPYC).", "Together these used 3.3 vCPU-hours."]}}